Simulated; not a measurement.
{"material": "amorphous SiO₂/largely crystalline HfO₂ with an oxide layer of Tc, at 10.9×10¹⁴ cations/cm²", "family": "thinner and thicker dipole layers between amorphous silica and largely crystalline hafnia", "design": {"dopant": "Tc", "codopant": null, "share": 50, "cations": 12}, "added_cations_1e14_per_cm2": {"Tc": 10.88}, "method": "Learned potentials made this structure. NEP89 quenched the two films, and PET-MAD relaxed them, and then, with every mass set to 25 u, melted the middle of the stack at 5000 K, held it at 3200 K for 4.5 ps, cooled it to 1400 K in 9 ps and then to 100 K, and relaxed it. r²SCAN at 500 eV (PAW, Γ point, dipole correction) then relaxed it for up to 12 steps, towards 0.12 eV/Å. Atoms tagged 0 stayed where the potentials put them, and those tagged 2 moved as one body. The undoped stacks' and crystalline oxides' values were calculated beforehand in the DFT code, with the same PAW files. A threshold shift is the vacuum step of a blank, which is the same stack with a layer of HfO₂, less this stack's. In trials with Tc alone, at eight cations a cell, no chain of bonds joined the silica to the hafnia in 8 of 11 cells. The shift of such a cell is that of two separate faces with the oxide between them, and not of a bonded gate stack. The blank's layer has as many cations as this one. What HSE06 adds to the blank is taken from a blank with eight. No cell was tested for whether bonds still join the silica to the hafnia.", "check_against_measurements": "At this dose the method failed its check. With La, Al and Y, mean shifts from the blank were 0.37 V off, where predicting no shift gives 0.29, though the three came out in the measured order. From the stack with no layer, which wasn't the check's zero, they were 0.20 V off. The measured values were interpolated or scaled from other doses, and the other elements and quantities are unchecked at this one. No measured shift was compared for Tc.", "limits": "There is no silicon channel, gate metal or fixed charge, and the layer was put at the interface by hand. The potentials have no explicit long-range electrostatics. PET-MAD's energies favour large dipoles more than r²SCAN's do, so it probably exaggerates differences between layers. The slab's free faces can set its gap. The melt's height is fixed by an assumed volume for each oxide, which the added thickness mostly repeats.", "note": "This is one small glass. Its step scatters from glass to glass by 0.6 to 1.2 V, depending on the layer, so only the mean of many is a prediction. A state's shares are as the DFT code divides it among the atoms, and another division would give other shares.", "zero_of_the_shifts": "The blank only adds HfO₂ to HfO₂, which should shift nothing, yet its vacuum step lies 0.41 ± 0.05 V from that of the stack with no layer, for an unknown cause. So the zero of these shifts is unsure by about that much, and those from the blank were mostly more negative than the measured ones.", "left_out_of_the_mean_because": "the gap was under 0.2 eV", "r2SCAN": {"vacuum_step_hafnia_less_silica_eV": 0.283, "slab_gap_eV": 0.055, "highest_filled_state_shares": {"O": 0.96, "Si": 0.0, "Hf": 0.03, "Tc": 0.01}, "lowest_empty_state_shares": {"O": 0.49, "Si": 0.01, "Hf": 0.0, "Tc": 0.5}, "threshold_shift_V": -2.139, "largest_force_left_eV_per_angstrom": 1.616, "dopants": {"Tc": {"effective_coordination_number": 3.88, "oxygen_bond_angstrom": 1.722, "share_of_its_oxygens_on_Si": 0.12, "share_of_its_oxygens_on_Hf": 0.28}}, "Si_O_Si_bridges": 45, "oxygens_on_one_Si": 6, "O_O_bonds": 0}, "structure_from_the_learned_potentials": {"cell_angstrom": [10.5, 10.5, 35.0], "elements": "O O Si O O Si O Si Si O O O Si O O O O O O O O O O Si O O O O O Si Si O Si Si O O O O Si O O O O Si Si O Si Si Si O O Si Si O Si O O O Si O O O Si O Si O O Si O O O Si O O Hf O O O Hf O Hf O O O O O O Hf O O Hf O O O O O Hf O Hf O Hf O Hf O Hf Hf O Hf Hf Hf O Hf O O Hf O O Hf O Hf O Hf O O O O O O O O Hf Hf O Hf O O O O Hf O Hf O O O O Tc O O O O Tc O O Tc O O O O O O O Tc O O O Tc Tc O O O O O O O Tc O O Tc O Tc O O O O O O O O Tc O O Tc O Tc O O O O", "tags": "101110010000011110111100011001100101111000100010100000101101001000011010121221211211122112111121122211222212222121212122112212211112111222211212111111111111111111111111111111111111111111111111111111", "positions_angstrom": [[9.216, 7.158, 10.201], [4.267, 9.809, 8.642], [2.824, 0.166, 15.134], [0.281, 4.474, 11.239], [3.292, 1.241, 9.836], [1.011, 0.326, 6.594], [6.202, 9.382, 6.721], [4.67, 1.054, 10.713], [4.406, 6.244, 7.063], [1.91, 1.123, 5.493], [3.037, 5.492, 7.454], [6.726, 3.792, 5.033], [10.164, 8.204, 6.482], [1.162, 6.478, 9.808], [3.348, 9.123, 15.189], [8.8, 4.064, 13.356], [7.889, 2.231, 11.555], [7.624, 4.59, 7.452], [2.356, 9.288, 10.261], [5.853, 6.274, 24.012], [2.771, 0.747, 16.637], [4.623, 2.173, 11.884], [8.337, 10.475, 7.712], [10.288, 6.881, 9.023], [7.386, 8.302, 8.76], [1.951, 4.033, 9.239], [6.888, 8.081, 11.492], [5.408, 3.419, 7.315], [9.9, 5.67, 8.017], [3.567, 8.858, 11.261], [5.751, 6.84, 11.362], [10.489, 1.35, 7.3], [3.357, 1.663, 6.02], [1.607, 5.056, 10.451], [8.288, 2.269, 6.38], [3.756, 3.873, 13.666], [2.754, 5.213, 11.599], [7.904, 6.94, 14.51], [7.65, 7.498, 10.138], [9.252, 4.658, 5.53], [2.946, 2.609, 7.301], [0.332, 9.541, 5.868], [5.229, 5.71, 12.405], [2.288, 4.052, 7.629], [7.985, 3.82, 6.061], [8.599, 2.178, 9.016], [7.303, 2.283, 10.013], [4.647, 9.438, 7.1], [2.824, 10.343, 9.121], [0.233, 6.815, 5.846], [1.908, 10.267, 7.818], [6.268, 4.406, 8.304], [8.918, 1.454, 7.618], [4.84, 5.424, 5.697], [4.432, 2.428, 13.468], [10.433, 8.205, 8.096], [2.926, 8.617, 12.712], [6.532, 3.664, 9.704], [7.622, 9.087, 7.375], [5.302, 8.072, 13.892], [4.16, 0.255, 6.247], [5.475, 5.844, 8.272], [3.666, 8.031, 14.03], [4.175, 7.852, 6.853], [10.364, 5.351, 6.485], [8.543, 8.26, 6.322], [1.026, 4.237, 6.628], [3.716, 5.322, 12.922], [6.759, 6.123, 10.276], [4.233, 2.712, 5.103], [6.116, 1.169, 9.944], [5.255, 3.833, 5.718], [5.626, 9.358, 24.479], [6.575, 0.749, 29.906], [2.644, 8.749, 22.064], [6.578, 4.248, 29.916], [1.324, 0.747, 29.907], [5.325, 2.522, 24.638], [2.619, 9.489, 29.538], [0.114, 0.803, 26.294], [8.828, 5.789, 25.958], [9.345, 2.497, 28.147], [5.467, 0.684, 26.296], [7.573, 7.607, 22.538], [6.829, 0.11, 13.036], [9.016, 7.749, 29.959], [6.623, 5.995, 27.955], [9.24, 0.654, 24.628], [1.102, 7.82, 22.734], [6.62, 9.499, 27.949], [1.445, 6.032, 25.761], [0.1, 9.525, 24.386], [0.771, 2.799, 16.464], [5.435, 7.84, 26.363], [6.624, 2.505, 27.953], [3.127, 5.89, 24.516], [6.228, 9.501, 22.502], [1.372, 5.993, 27.955], [2.622, 2.493, 29.54], [6.576, 7.75, 29.908], [6.983, 9.203, 25.913], [7.666, 4.278, 25.924], [7.871, 9.495, 29.533], [4.092, 9.491, 28.147], [10.458, 0.747, 28.433], [7.872, 2.495, 29.537], [8.169, 2.2, 24.229], [7.872, 5.996, 29.54], [2.62, 5.99, 29.542], [10.457, 7.746, 28.434], [3.765, 7.743, 29.965], [4.278, 7.63, 24.706], [3.77, 4.241, 29.967], [4.528, 8.137, 22.637], [5.206, 7.743, 28.437], [8.184, 7.662, 25.42], [4.094, 5.993, 28.154], [9.637, 8.005, 23.487], [1.323, 7.742, 29.91], [10.461, 4.246, 28.437], [1.304, 1.723, 18.951], [1.543, 9.356, 25.836], [9.016, 0.743, 29.958], [9.343, 9.497, 28.141], [0.672, 7.841, 14.83], [3.764, 0.738, 29.96], [1.374, 2.503, 27.953], [10.469, 4.526, 26.357], [0.205, 7.666, 26.4], [2.996, 9.366, 24.239], [4.314, 0.646, 24.609], [5.211, 4.245, 28.441], [4.976, 4.474, 26.06], [1.54, 2.24, 25.846], [6.751, 8.72, 16.302], [4.096, 2.495, 28.153], [1.37, 9.494, 27.951], [9.02, 4.244, 29.96], [5.206, 0.743, 28.435], [5.032, 1.487, 19.674], [6.975, 2.399, 25.777], [1.327, 4.246, 29.915], [10.165, 6.198, 24.398], [9.344, 5.996, 28.151], [10.318, 1.344, 21.421], [1.159, 1.78, 22.318], [0.586, 2.516, 13.269], [4.314, 4.33, 23.106], [1.497, 9.508, 20.356], [0.76, 5.126, 14.016], [6.477, 7.454, 15.241], [6.973, 0.068, 18.352], [2.985, 2.372, 24.298], [7.42, 1.648, 13.252], [2.716, 6.382, 17.914], [5.271, 6.661, 18.87], [1.323, 0.112, 14.508], [8.666, 1.531, 14.339], [3.28, 6.446, 14.022], [9.572, 9.679, 16.056], [3.714, 1.198, 14.222], [6.737, 5.987, 22.508], [5.475, 9.267, 20.441], [5.01, 0.497, 22.736], [3.053, 7.457, 20.521], [3.731, 7.344, 18.855], [10.398, 8.882, 20.006], [2.67, 0.625, 26.034], [8.07, 9.739, 23.754], [8.107, 6.355, 17.693], [2.392, 4.105, 25.858], [4.599, 10.1, 11.401], [9.479, 8.832, 21.506], [1.796, 3.184, 21.688], [10.462, 4.056, 13.013], [2.673, 7.702, 26.07], [7.996, 0.52, 26.167], [8.202, 5.221, 18.968], [8.034, 6.008, 20.543], [10.462, 9.353, 14.677], [3.819, 8.878, 18.133], [7.0, 4.048, 18.775], [7.288, 0.48, 21.156], [3.11, 3.399, 17.75], [9.469, 9.392, 13.313], [0.059, 7.346, 19.359], [9.646, 9.863, 18.88], [2.281, 0.458, 22.237], [6.178, 0.268, 19.809], [6.011, 2.542, 14.019], [4.387, 7.54, 10.796], [1.967, 2.21, 17.486], [0.458, 1.963, 24.002], [3.986, 3.99, 24.692], [5.677, 6.193, 16.005], [5.603, 5.645, 21.338], [9.704, 4.434, 18.895], [7.722, 4.68, 22.88]]}, "structure_after_r2SCAN": {"cell_angstrom": [10.5, 10.5, 35.0], "elements": "O O Si O O Si O Si Si O O O Si O O O O O O O O O O Si O O O O O Si Si O Si Si O O O O Si O O O O Si Si O Si Si Si O O Si Si O Si O O O Si O O O Si O Si O O Si O O O Si O O Hf O O O Hf O Hf O O O O O O Hf O O Hf O O O O O Hf O Hf O Hf O Hf O Hf Hf O Hf Hf Hf O Hf O O Hf O O Hf O Hf O Hf O O O O O O O O Hf Hf O Hf O O O O Hf O Hf O O O O Tc O O O O Tc O O Tc O O O O O O O Tc O O O Tc Tc O O O O O O O Tc O O Tc O Tc O O O O O O O O Tc O O Tc O Tc O O O O", "tags": "101110010000011110111100011001100101111000100010100000101101001000011010121221211211122112111121122211222212222121212122112212211112111222211212111111111111111111111111111111111111111111111111111111", "positions_angstrom": [[9.224, 7.164, 10.198], [4.267, 9.809, 8.642], [2.696, 0.183, 14.926], [0.241, 4.495, 11.207], [3.315, 1.25, 9.813], [1.011, 0.326, 6.594], [6.202, 9.382, 6.721], [4.698, 1.046, 10.683], [4.406, 6.244, 7.063], [1.91, 1.123, 5.493], [3.037, 5.492, 7.454], [6.726, 3.792, 5.033], [10.164, 8.204, 6.482], [1.167, 6.478, 9.78], [3.186, 9.152, 15.077], [8.652, 4.089, 13.253], [7.865, 2.237, 11.554], [7.624, 4.59, 7.452], [2.374, 9.293, 10.265], [5.447, 6.682, 23.287], [2.423, 0.893, 16.344], [4.708, 2.178, 11.839], [8.337, 10.475, 7.712], [10.288, 6.881, 9.023], [7.386, 8.302, 8.76], [1.959, 4.038, 9.242], [6.875, 8.073, 11.479], [5.408, 3.419, 7.315], [9.9, 5.67, 8.017], [3.618, 8.834, 11.228], [5.741, 6.828, 11.325], [10.489, 1.35, 7.3], [3.357, 1.663, 6.02], [1.6, 5.067, 10.454], [8.288, 2.269, 6.38], [3.706, 3.851, 13.588], [2.71, 5.232, 11.609], [7.895, 7.069, 14.182], [7.658, 7.504, 10.146], [9.252, 4.658, 5.53], [2.946, 2.609, 7.301], [0.332, 9.541, 5.868], [5.181, 5.716, 12.351], [2.288, 4.052, 7.629], [7.985, 3.82, 6.061], [8.599, 2.178, 9.016], [7.302, 2.277, 10.008], [4.647, 9.438, 7.1], [2.823, 10.344, 9.127], [0.233, 6.815, 5.846], [1.908, 10.267, 7.818], [6.268, 4.406, 8.304], [8.918, 1.454, 7.618], [4.84, 5.424, 5.697], [4.424, 2.437, 13.414], [10.433, 8.205, 8.096], [3.03, 8.541, 12.667], [6.527, 3.655, 9.696], [7.622, 9.087, 7.375], [5.299, 7.993, 14.043], [4.16, 0.255, 6.247], [5.475, 5.844, 8.272], [3.7, 8.003, 14.054], [4.175, 7.852, 6.853], [10.364, 5.351, 6.485], [8.543, 8.26, 6.322], [1.026, 4.237, 6.628], [3.686, 5.341, 12.93], [6.787, 6.114, 10.26], [4.233, 2.712, 5.103], [6.132, 1.156, 9.89], [5.255, 3.833, 5.718], [5.208, 9.743, 23.732], [6.179, 1.138, 29.177], [2.214, 9.161, 21.344], [6.182, 4.637, 29.187], [0.928, 1.135, 29.177], [4.886, 2.922, 24.008], [2.223, 9.878, 28.808], [-0.272, 1.195, 25.559], [8.408, 6.214, 25.248], [8.949, 2.885, 27.418], [5.09, 1.018, 25.553], [7.208, 7.963, 21.772], [6.866, 0.202, 13.165], [8.621, 8.137, 29.229], [6.227, 6.384, 27.225], [8.832, 1.056, 23.886], [0.656, 8.246, 21.985], [6.224, 9.887, 27.22], [1.014, 6.416, 25.015], [-0.335, 9.907, 23.678], [0.421, 2.961, 16.232], [5.018, 8.244, 25.622], [6.228, 2.894, 27.223], [2.717, 6.236, 23.745], [5.844, 9.94, 21.764], [0.976, 6.381, 27.225], [2.226, 2.881, 28.811], [6.18, 8.138, 29.178], [6.566, 9.613, 25.182], [7.271, 4.672, 25.213], [7.475, 9.884, 28.803], [3.696, 9.88, 27.418], [10.062, 1.135, 27.703], [7.476, 2.883, 28.807], [7.756, 2.604, 23.492], [7.476, 6.384, 28.81], [2.225, 6.379, 28.812], [10.061, 8.134, 27.704], [3.369, 8.131, 29.235], [3.872, 8.028, 23.961], [3.374, 4.63, 29.237], [4.1, 8.56, 21.9], [4.81, 8.132, 27.707], [7.758, 8.087, 24.702], [3.698, 6.382, 27.424], [9.22, 8.405, 22.743], [0.928, 8.131, 29.18], [10.065, 4.635, 27.708], [1.386, 2.214, 18.712], [1.124, 9.755, 25.1], [8.62, 1.132, 29.228], [8.947, 9.885, 27.412], [0.365, 8.018, 13.475], [3.368, 1.126, 29.23], [0.978, 2.891, 27.224], [10.05, 4.935, 25.623], [-0.203, 8.049, 25.667], [2.557, 9.781, 23.492], [3.908, 1.033, 23.878], [4.815, 4.634, 27.711], [4.554, 4.939, 25.29], [1.146, 2.632, 25.127], [6.574, 8.443, 16.376], [3.701, 2.884, 27.424], [0.974, 9.882, 27.221], [8.624, 4.632, 29.231], [4.81, 1.132, 27.705], [4.466, 1.694, 18.846], [6.596, 2.799, 25.055], [0.931, 4.634, 29.186], [9.728, 6.609, 23.662], [8.948, 6.384, 27.421], [9.878, 1.86, 20.701], [0.737, 2.239, 21.595], [0.494, 2.637, 13.292], [4.025, 4.647, 22.379], [1.124, 9.91, 19.614], [0.532, 5.246, 14.024], [6.586, 7.16, 15.292], [6.551, 0.507, 17.554], [2.566, 2.799, 23.543], [7.417, 1.756, 13.284], [2.231, 7.08, 17.06], [4.727, 6.875, 18.139], [1.283, 0.137, 14.096], [8.64, 1.693, 14.391], [3.227, 6.429, 14.032], [9.249, 9.597, 14.975], [3.721, 1.163, 14.082], [6.314, 6.381, 21.777], [5.276, 9.553, 19.735], [4.596, 0.903, 22.0], [2.579, 7.732, 19.871], [3.294, 7.736, 18.224], [9.98, 9.393, 19.263], [2.283, 1.025, 25.306], [7.649, 10.159, 22.994], [7.848, 6.078, 16.732], [1.98, 4.505, 25.169], [4.629, 10.097, 11.361], [9.055, 9.352, 20.756], [1.362, 3.712, 21.117], [10.335, 4.146, 12.988], [2.256, 8.085, 25.292], [7.62, 0.92, 25.436], [7.936, 5.282, 18.338], [7.665, 6.358, 19.69], [10.305, 9.568, 13.681], [3.596, 9.35, 17.766], [6.814, 4.016, 18.377], [6.804, 1.029, 20.358], [2.96, 3.668, 16.95], [9.539, 10.118, 12.286], [-0.474, 7.876, 18.545], [9.297, 10.466, 18.171], [1.84, 0.902, 21.52], [5.747, 0.624, 19.022], [6.004, 2.627, 14.0], [4.422, 7.54, 10.674], [1.781, 2.475, 17.092], [0.046, 2.381, 23.289], [3.541, 4.415, 23.964], [5.69, 5.764, 15.561], [5.196, 6.103, 20.578], [9.482, 4.601, 18.54], [7.294, 5.053, 22.062]]}, "run_times": ["melt and quench of 2 cells with the learned potential PET-MAD, 64 runs (198 atoms): 2,517 to 8,341 s each on 4 vCPUs (AMD EPYC, Intel Xeon).", "r²SCAN relaxation, 91 runs (198 atoms): 390 to 1,770 s each on 16 vCPUs (AMD EPYC, Intel Xeon).", "HSE06 single point (198 atoms): 1,706 s on 16 vCPUs (AMD EPYC).", "r²SCAN relaxation, 2 runs (198 atoms): 1,779 to 1,845 s each on 16 vCPUs (AMD EPYC, Intel Xeon)."]}